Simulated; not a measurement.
{"material": "amorphous SiO₂/largely crystalline HfO₂ with an oxide layer of 50% Be and 50% Ho, at 10.9×10¹⁴ cations/cm²", "family": "thinner and thicker dipole layers between amorphous silica and largely crystalline hafnia", "design": {"dopant": "Ho", "codopant": "Be", "share": 50, "cations": 12}, "added_cations_1e14_per_cm2": {"Be": 5.44, "Ho": 5.44}, "method": "Learned potentials made this structure. NEP89 quenched the two films, and PET-MAD relaxed them, and then, with every mass set to 25 u, melted the middle of the stack at 5000 K, held it at 3200 K for 4.5 ps, cooled it to 1400 K in 9 ps and then to 100 K, and relaxed it. r²SCAN in our DFT code at 500 eV (PAW, Γ point, dipole correction) then relaxed it for up to 12 steps, towards 0.12 eV/Å. Atoms tagged 0 stayed where the potentials put them, and those tagged 2 moved as one body. The undoped stacks' and crystalline oxides' values were calculated beforehand in our DFT code, with the same PAW files. A threshold shift is the vacuum step of a blank, which is the same stack with a layer of HfO₂, less this stack's. The learned potential is poor for open 4f shells, so it melted Y in place of Ho, and only the DFT relaxation tells the two apart. There Ho is trivalent, with its 4f electrons held in the core, so their levels are left out of the gap. The blank's layer has as many cations as this one. What HSE06 adds to the blank is taken from a blank with eight. No cell was tested for whether bonds still join the silica to the hafnia.", "check_against_measurements": "At this dose the method failed its check. With La, Al and Y, mean shifts from the blank were 0.37 V off, where predicting no shift gives 0.29, though the three came out in the measured order. From the stack with no layer, which wasn't the check's zero, they were 0.20 V off. The measured values were interpolated or scaled from other doses, and the other elements and quantities are unchecked at this one. No measured shift was compared for Be. No measured shift was compared for Ho.", "limits": "There is no silicon channel, gate metal or fixed charge, and the layer was put at the interface by hand. The potentials have no explicit long-range electrostatics. PET-MAD's energies favour large dipoles more than r²SCAN's do, so it probably exaggerates differences between layers. The slab's free faces can set its gap. The melt's height is fixed by an assumed volume for each oxide, which the added thickness mostly repeats.", "note": "This is one small glass. Its step scatters from glass to glass by 0.6 to 1.2 V, depending on the layer, so only the mean of many is a prediction. A state's shares are as our DFT code divides it among the atoms, and another division would give other shares.", "caution": "Some of these results are doubtful; see the notes after them.", "zero_of_the_shifts": "The blank only adds HfO₂ to HfO₂, which should shift nothing, yet its vacuum step lies 0.41 ± 0.05 V from that of the stack with no layer, for an unknown cause. So the zero of these shifts is unsure by about that much, and those from the blank were mostly more negative than the measured ones. This layer's mean shift is negative from the blank and positive from the stack with no layer, so the calculation doesn't show which way it moves a threshold.", "threshold_shift_of_all_cells_V": {"mean": -0.375, "standard_error": 0.075, "cells": 128, "mean_from_the_stack_with_no_layer": 0.035}, "r2SCAN": {"vacuum_step_hafnia_less_silica_eV": 0.133, "slab_gap_eV": 3.83, "highest_filled_state_shares": {"Si": 0.0, "O": 0.95, "Hf": 0.04, "Ho": 0.0, "Be": 0.0}, "lowest_empty_state_shares": {"Si": 0.23, "O": 0.63, "Hf": 0.0, "Ho": 0.01, "Be": 0.13}, "threshold_shift_V": -1.562, "largest_force_left_eV_per_angstrom": 0.078, "dopants": {"Be": {"effective_coordination_number": 2.94, "oxygen_bond_angstrom": 1.55, "share_of_its_oxygens_on_Si": 0.53, "share_of_its_oxygens_on_Hf": 0.29}, "Ho": {"effective_coordination_number": 5.6, "oxygen_bond_angstrom": 2.259, "share_of_its_oxygens_on_Si": 0.44, "share_of_its_oxygens_on_Hf": 0.52}}, "Si_O_Si_bridges": 41, "oxygens_on_one_Si": 14, "O_O_bonds": 0}, "structure_from_the_learned_potentials": {"cell_angstrom": [10.5, 10.5, 30.0], "elements": "Si Si O O O Si O Si Si O O Si O O Si O O O O O O Si O O Si Si Si Si O O O Si O O O O Si O Si O O O O O Si O O O Si O O Si O Si O O Si O O O Si O Si O O O O O Si O Si O O O O Hf O Hf O Hf O O Hf O Hf Hf O O Hf O O O Hf O Hf O Hf O O O Hf O Hf O Hf Hf O Hf O O O O O O O O O O O O Hf O O O O Hf Hf O O Hf O O O Hf Hf Hf O Hf O O Hf O O O O O O O Ho O O Be O Be Be O Be Ho Ho O O O Ho Be O Ho O Ho Be O O", "tags": "011011000100011110110110101111011001110111111100100100111010000011000100212111112222122221121212211111221112212111212121221212121222212221112211111111111111111111111111111", "positions_angstrom": [[5.265, 9.789, 6.545], [7.519, 5.779, 9.589], [0.066, 8.773, 12.053], [4.364, 3.748, 6.95], [8.599, 5.336, 10.706], [0.837, 7.39, 12.339], [2.082, 4.79, 7.6], [4.171, 7.804, 8.558], [0.012, 1.104, 7.272], [1.247, 1.871, 12.582], [4.382, 6.175, 8.278], [0.307, 8.926, 6.28], [2.952, 1.602, 7.755], [6.559, 5.487, 16.01], [9.044, 9.06, 11.519], [0.151, 9.634, 18.754], [3.697, 5.463, 11.656], [5.263, 8.869, 7.922], [10.33, 3.721, 11.641], [7.885, 8.188, 12.316], [6.665, 4.502, 9.07], [3.831, 7.197, 11.613], [1.829, 2.96, 9.468], [0.81, 10.486, 6.383], [3.783, 0.634, 14.571], [8.231, 9.89, 6.517], [0.007, 8.115, 15.155], [6.705, 7.086, 12.162], [0.388, 7.13, 13.888], [5.152, 7.603, 12.426], [0.596, 0.721, 8.77], [5.037, 8.469, 15.602], [10.116, 3.057, 14.28], [3.448, 6.298, 5.909], [4.139, 8.991, 5.619], [6.92, 5.896, 13.284], [2.684, 1.556, 11.949], [7.685, 2.111, 10.116], [2.056, 1.378, 9.088], [2.456, 7.607, 12.335], [9.163, 8.351, 10.073], [1.375, 8.266, 16.041], [6.555, 6.684, 10.561], [4.286, 4.537, 14.112], [10.146, 4.947, 10.639], [1.646, 4.464, 13.366], [1.498, 8.148, 5.489], [10.365, 4.466, 9.076], [0.518, 3.281, 13.031], [6.758, 9.815, 5.858], [2.825, 8.132, 7.7], [6.47, 3.063, 9.831], [8.307, 6.558, 8.37], [2.994, 7.885, 6.092], [3.896, 7.858, 10.144], [2.721, 0.852, 10.477], [3.186, 4.466, 13.008], [8.932, 0.849, 6.909], [8.769, 0.105, 11.695], [9.318, 9.075, 5.591], [3.603, 5.219, 7.17], [0.397, 2.699, 7.161], [4.455, 2.186, 7.556], [5.073, 0.924, 6.719], [5.749, 3.605, 11.219], [0.518, 6.213, 11.24], [5.297, 2.321, 8.955], [10.45, 8.149, 7.698], [1.056, 3.74, 8.27], [3.527, 0.66, 12.94], [9.045, 8.014, 8.528], [8.076, 9.159, 7.95], [2.08, 5.643, 24.451], [5.574, 8.963, 17.065], [9.076, 5.643, 24.448], [9.148, 8.34, 19.41], [5.615, 7.026, 20.68], [3.876, 5.905, 20.297], [7.472, 7.285, 18.775], [7.403, 0.615, 20.243], [9.069, 2.834, 24.507], [2.075, 0.392, 24.457], [0.327, 1.684, 24.085], [0.331, 0.431, 22.502], [9.379, 2.618, 18.188], [9.082, 9.522, 22.988], [9.081, 0.394, 24.459], [0.326, 3.157, 22.699], [3.828, 6.933, 24.083], [6.809, 4.737, 18.666], [7.287, 0.168, 15.581], [5.578, 8.083, 24.51], [7.324, 5.821, 20.361], [5.573, 0.392, 24.444], [5.597, 8.355, 19.089], [7.336, 0.426, 22.501], [2.079, 4.27, 22.98], [9.039, 4.548, 20.767], [2.019, 4.518, 20.849], [2.072, 1.698, 20.798], [5.51, 3.184, 19.145], [3.69, 9.29, 19.213], [9.073, 4.268, 22.982], [7.314, 5.679, 22.501], [0.223, 5.679, 20.366], [3.878, 0.482, 20.39], [7.657, 2.116, 12.786], [5.571, 4.273, 22.984], [2.08, 2.835, 24.508], [9.081, 7.038, 20.875], [2.078, 8.085, 24.509], [3.707, 4.377, 18.905], [5.198, 3.258, 17.111], [5.702, 9.734, 20.729], [7.332, 8.403, 22.698], [9.183, 1.69, 20.049], [5.573, 5.641, 24.462], [9.106, 9.79, 20.888], [3.816, 0.424, 22.496], [10.369, 6.818, 18.704], [5.579, 9.514, 22.98], [5.57, 2.833, 24.508], [4.46, 6.771, 18.483], [3.829, 8.399, 22.691], [7.587, 9.73, 18.734], [3.823, 1.684, 24.077], [2.157, 3.062, 19.363], [3.825, 3.147, 22.683], [5.566, 4.464, 20.834], [7.327, 6.932, 24.085], [0.331, 8.403, 22.688], [0.332, 5.68, 22.496], [7.32, 3.153, 22.689], [0.386, 0.491, 20.32], [0.331, 6.937, 24.079], [2.08, 9.521, 22.982], [3.832, 5.676, 22.499], [6.292, 1.733, 16.368], [5.693, 1.696, 20.538], [1.994, 9.686, 20.873], [7.324, 1.686, 24.079], [9.083, 8.083, 24.511], [3.781, 1.819, 18.886], [2.158, 5.697, 16.429], [0.86, 1.651, 18.54], [9.378, 7.279, 15.987], [8.825, 4.283, 17.184], [4.937, 1.754, 14.822], [0.914, 0.116, 16.805], [9.634, 1.421, 16.661], [4.438, 9.672, 14.759], [7.373, 4.845, 17.183], [2.469, 0.793, 15.469], [4.356, 4.074, 11.106], [8.033, 1.451, 11.464], [0.463, 4.168, 18.748], [2.511, 8.534, 19.965], [8.866, 1.255, 14.436], [7.795, 8.886, 16.484], [2.197, 7.056, 20.245], [6.443, 7.896, 14.968], [9.916, 9.63, 15.108], [0.063, 5.583, 16.961], [6.726, 6.382, 14.803], [7.191, 1.95, 18.376], [6.399, 3.596, 13.605], [3.365, 3.131, 11.928], [4.343, 5.28, 16.787], [2.456, 7.142, 16.026], [7.432, 2.824, 15.33], [3.952, 7.29, 15.682]]}, "structure_after_r2SCAN": {"cell_angstrom": [10.5, 10.5, 30.0], "elements": "Si Si O O O Si O Si Si O O Si O O Si O O O O O O Si O O Si Si Si Si O O O Si O O O O Si O Si O O O O O Si O O O Si O O Si O Si O O Si O O O Si O Si O O O O O Si O Si O O O O Hf O Hf O Hf O O Hf O Hf Hf O O Hf O O O Hf O Hf O Hf O O O Hf O Hf O Hf Hf O Hf O O O O O O O O O O O O Hf O O O O Hf Hf O O Hf O O O Hf Hf Hf O Hf O O Hf O O O O O O O Ho O O Be O Be Be O Be Ho Ho O O O Ho Be O Ho O Ho Be O O", "tags": "011011000100011110110110101111011001110111111100100100111010000011000100212111112222122221121212211111221112212111212121221212121222212221112211111111111111111111111111111", "positions_angstrom": [[5.265, 9.789, 6.545], [7.539, 5.763, 9.58], [0.137, 8.676, 12.045], [4.364, 3.748, 6.95], [8.613, 5.308, 10.698], [0.896, 7.272, 12.269], [2.082, 4.79, 7.6], [4.171, 7.804, 8.558], [0.012, 1.104, 7.272], [1.298, 1.803, 12.515], [4.382, 6.175, 8.278], [0.307, 8.926, 6.28], [2.952, 1.602, 7.755], [6.715, 4.988, 15.672], [9.108, 8.981, 11.537], [0.329, 9.15, 18.437], [3.796, 5.345, 11.63], [5.263, 8.869, 7.922], [10.35, 3.69, 11.646], [7.951, 8.092, 12.307], [6.665, 4.502, 9.07], [3.896, 7.092, 11.599], [1.827, 2.954, 9.467], [0.81, 10.486, 6.383], [3.938, 0.372, 14.408], [8.231, 9.89, 6.517], [0.15, 7.8, 15.063], [6.763, 6.996, 12.129], [0.394, 6.845, 13.749], [5.21, 7.5, 12.419], [0.596, 0.721, 8.77], [5.192, 8.191, 15.454], [10.249, 2.968, 14.292], [3.448, 6.298, 5.909], [4.139, 8.991, 5.619], [6.998, 5.712, 13.115], [2.738, 1.44, 11.909], [7.747, 2.052, 10.022], [2.056, 1.378, 9.088], [2.513, 7.476, 12.318], [9.205, 8.334, 10.064], [1.578, 7.966, 15.827], [6.584, 6.695, 10.511], [4.386, 4.327, 14.073], [10.156, 4.904, 10.635], [1.742, 4.372, 13.29], [1.498, 8.148, 5.489], [10.365, 4.466, 9.076], [0.587, 3.215, 13.001], [6.758, 9.815, 5.858], [2.825, 8.132, 7.7], [6.525, 3.027, 9.811], [8.307, 6.558, 8.37], [2.994, 7.885, 6.092], [3.921, 7.817, 10.148], [2.754, 0.794, 10.414], [3.284, 4.328, 12.97], [8.932, 0.849, 6.909], [8.839, 0.033, 11.705], [9.318, 9.075, 5.591], [3.603, 5.219, 7.17], [0.397, 2.699, 7.161], [4.455, 2.186, 7.556], [5.073, 0.924, 6.719], [5.854, 3.503, 11.232], [0.585, 6.158, 11.121], [5.297, 2.321, 8.955], [10.45, 8.149, 7.698], [1.056, 3.74, 8.27], [3.524, 0.416, 12.812], [9.045, 8.014, 8.528], [8.076, 9.159, 7.95], [2.28, 5.066, 24.154], [5.762, 8.734, 16.886], [9.276, 5.066, 24.151], [9.366, 7.797, 19.097], [5.822, 6.496, 20.412], [4.082, 5.391, 20.029], [7.663, 6.784, 18.504], [7.592, 0.093, 19.992], [9.269, 2.257, 24.21], [2.274, -0.184, 24.16], [0.527, 1.108, 23.788], [0.53, -0.146, 22.205], [9.554, 2.209, 18.006], [9.282, 8.945, 22.691], [9.28, -0.182, 24.162], [0.526, 2.581, 22.402], [4.028, 6.356, 23.787], [6.92, 4.269, 18.36], [7.47, -0.164, 15.225], [5.777, 7.506, 24.214], [7.523, 5.299, 20.065], [5.773, -0.184, 24.147], [5.81, 7.853, 18.833], [7.535, -0.151, 22.204], [2.278, 3.694, 22.683], [9.234, 3.981, 20.404], [2.208, 3.966, 20.562], [2.278, 1.158, 20.513], [5.676, 2.68, 18.875], [3.884, 8.761, 18.955], [9.273, 3.692, 22.685], [7.514, 5.102, 22.204], [0.431, 5.14, 20.069], [4.064, -0.041, 20.109], [7.87, 2.122, 12.688], [5.77, 3.696, 22.687], [2.28, 2.258, 24.211], [9.287, 6.484, 20.565], [2.278, 7.508, 24.213], [3.881, 3.895, 18.619], [5.317, 2.813, 16.831], [5.913, 9.197, 20.447], [7.532, 7.827, 22.402], [9.352, 1.162, 19.803], [5.773, 5.064, 24.165], [9.315, 9.229, 20.592], [4.016, -0.153, 22.199], [10.628, 6.305, 18.433], [5.778, 8.938, 22.684], [5.77, 2.256, 24.211], [4.672, 6.294, 18.209], [4.029, 7.823, 22.394], [7.819, 9.252, 18.451], [4.022, 1.107, 23.78], [2.356, 2.54, 19.084], [4.025, 2.57, 22.386], [5.759, 3.92, 20.549], [7.527, 6.356, 23.789], [0.53, 7.827, 22.392], [0.532, 5.104, 22.2], [7.52, 2.576, 22.392], [0.568, -0.045, 20.046], [0.53, 6.36, 23.782], [2.279, 8.944, 22.685], [4.032, 5.1, 22.203], [6.422, 1.287, 16.153], [5.866, 1.16, 20.259], [2.159, 9.136, 20.576], [7.523, 1.11, 23.783], [9.283, 7.506, 24.214], [3.975, 1.308, 18.603], [2.328, 5.362, 16.208], [1.01, 1.169, 18.313], [9.559, 6.973, 15.945], [8.987, 3.88, 17.005], [5.129, 1.475, 14.524], [1.062, -0.25, 16.58], [9.806, 1.068, 16.432], [4.612, 9.408, 14.597], [7.524, 4.373, 16.902], [2.676, 0.543, 15.373], [4.461, 3.947, 11.087], [8.15, 1.416, 11.384], [0.688, 3.683, 18.421], [2.699, 8.003, 19.671], [9.022, 1.066, 14.264], [8.007, 8.646, 16.264], [2.413, 6.525, 19.974], [6.608, 7.579, 14.871], [10.058, 9.309, 14.99], [0.227, 5.12, 16.672], [6.862, 6.087, 14.643], [7.348, 1.483, 18.111], [6.525, 3.424, 13.654], [3.462, 2.992, 11.892], [4.476, 4.856, 16.555], [2.639, 6.821, 15.881], [7.592, 2.454, 15.253], [4.132, 6.994, 15.538]]}, "notes_on_the_results": {"known_limit": "Where our DFT code holds a lanthanide's 4f shell in the core, it uses pslibrary's PAW files with an added f projector. That projector was set by agreement with VASP, so a repeat in VASP isn't wholly independent. "}, "run_times": ["melt and quench of 2 cells with the learned potential PET-MAD, 64 runs (171 atoms): 2,297 to 5,352 s each on 4 vCPUs (AMD EPYC, Intel Xeon).", "r²SCAN relaxation in our DFT code, 128 runs (171 atoms): 134 to 730 s each on 16 vCPUs (AMD EPYC, Intel Xeon).", "HSE06 single point in our DFT code, 4 runs (171 atoms): 404 to 484 s each on 16 vCPUs (AMD EPYC)."]}